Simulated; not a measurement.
{"formula": "FePd2Pt8", "space_group": "C2/m", "property": "Bader charges", "method": {"name": "r²SCAN, with Bader's analysis of the density", "program": "our DFT code", "known_error": "In our tests on over 100 crystals, our DFT code's and VASP's mean charges of an element differed by 0.01 e in the median, and by about 0.3 e at most, in perchlorates, where our DFT code's match a calculation with all the electrons."}, "notes": ["A Bader charge is not an oxidation state: in a salt it's usually smaller, and in an alloy it also counts how the atoms share the space.", "Our own script averages the atoms' charges, and gives any maximum of the density on a bond between two like atoms of a non-metal or metalloid to those atoms.", "Electrons between the atoms, as in an electride, count as an atom's unless the density has a maximum there.", "The values leave out spin–orbit coupling.", "The remaining notes are on the crystal's structure and ground state.", "r²SCAN puts the magnetic metals Cr, Fe and Co too low in energy beside many of their compounds, so one that has been made can seem unstable, most of all where that element is among its competing phases.", "r²SCAN can give a metal moments that are too large, or that the real one lacks, and can choose the wrong order."], "structure": {"cell": {"a": 14.136, "b": 3.896, "c": 6.216, "beta": 105.4}, "sites": [["Fe", "2a", 0, 0, 0], ["Pd", "4i", 0.2759, 0, 0.3677], ["Pt", "4i", 0.0895, 0, 0.439], ["Pt", "4i", 0.1797, 0, 0.911], ["Pt", "4i", 0.3679, 0, 0.8274], ["Pt", "4i", 0.4553, 0, 0.2717]], "relaxed_in": "r²SCAN", "starting_structure": "a calculated one from the Alexandria database"}, "values": {"mean_charges_e": {"Fe": 1.07, "Pd": 0.12, "Pt": -0.16}, "mean_basin_volumes_Å3": {"Fe": 9.3, "Pd": 14.0, "Pt": 16.0}}, "ground_state": {"method": "r²SCAN", "program": "our DFT code", "energy_above_hull_meV_per_atom": 6, "magnetic_order": "ferromagnetic"}, "run_times": {"this_property": ["Our DFT code, r²SCAN single point with Bader charges (11 atoms, 600 k-points, spin-polarised): 82 s on 16 vCPUs (Intel Xeon)."]}}